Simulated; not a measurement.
{"formula": "Ag2CdTiS4", "space_group": "I-42m", "property": "band gap", "method": {"name": "HSE06, without phonons or spin–orbit coupling, but for the values that name the coupling", "program": "dft", "known_error": "In our tests on nine compounds of Cu with an early transition metal, HSE06 was usually too wide, by 0.3 eV on average, and in two such oxides of Ag it was within 0.25."}, "notes": ["Coordinates of k are in the reciprocal axes of the conventional cell."], "values": {"band_gap_eV": 1.78, "gap_type": "indirect", "valence_top_at": "zone-boundary point k = (0.5, 0.5, 0)", "conduction_bottom_at": "Γ", "least_direct_gap_eV": 2.27, "least_direct_gap_at": "zone-boundary point k = (0, 0, 1)", "band_gap_with_spin_orbit_eV": 1.78}, "structure": {"cell": {"a": 5.69, "c": 11.516}, "sites": [["Ag", "4d", 0, 0.5, 0.25], ["Cd", "2a", 0, 0, 0], ["Ti", "2b", 0, 0, 0.5], ["S", "8i", 0.2296, 0.2296, 0.3837]], "relaxed_in": "r²SCAN", "starting_structure": "a calculated one from the Alexandria database"}, "ground_state": {"method": "r²SCAN", "program": "dft", "energy_above_hull_meV_per_atom": 27, "band_gap_eV": 1.05, "magnetic_order": "none"}, "notes_on_the_results": {"notes": ["Spin–orbit coupling doesn't change the gap in r²SCAN on this structure, and so is taken not to change HSE06's."]}, "run_times": {"this_property": ["HSE06 single point with band energies (8 atoms, 75 k-points, bands at 4 k-points): 22 s on 16 vCPUs (Intel Xeon).", "r²SCAN+SOC single point with band energies (8 atoms, 75 k-points, with a search for the band edges over many further k-points): 25 s on 16 vCPUs (Intel Xeon).", "Together these used 13 vCPU-minutes.", "Of these, the runs added for a study of the band edges with spin–orbit coupling (methods run: r²SCAN+SOC) used 6.7 vCPU-minutes.", "A calculation may also rest on runs that weren't added for it."]}}